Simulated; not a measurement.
{"film": "amorphous InGaZnO₄ of low density (5.24 g/cm³)", "defect": "one H in an oxygen vacancy", "method": "Plane-wave PAW DFT in VASP 6.6.1, with the potentials In_d, Ga_d_GW, Zn, O and H, at 450 eV, in a periodic amorphous cell of about 72 metal atoms, made self-consistent at the one k-point (¼, ¼, ¼). Each run begins with a rough one in PBEsol, which in a charged cell gives a BRMIX warning, as it starts from neutral atoms. Every run is a single point at a structure that r²SCAN relaxed in our DFT code, in a cell that a learned potential had quenched. A defect's structure is a minimum from a search about one site. It needn't be the lowest there, nor its charge the stable one. The cell has one defect for about 100 O, and a uniform background cancels any charge. Its O are matched to the perfect film's by the least movement, which also names any vacant site, and a distance from the defect is from the nearest of that site and its H. r²SCAN and LAK are meta-GGAs, and HSE06 is a screened hybrid. A shift is a core electron's binding energy, as XPS sees it, less its element's mean in the perfect cell. An initial-state shift has no hole, and is that of the depth of r²SCAN's 1s level, for the metals too. A shift with the hole comes from the cost in total energy of taking an electron from one atom's O 1s, In 3d, Ga 2p or Zn 2p shell and out of the cell, while the valence electrons relax, without spin, and the atoms and the other core electrons are held. That cost less the 1s level's depth is set against its mean over eight O, or two atoms of that metal, drawn at random from the perfect cell, and the difference is added to the initial-state shift. A defect's cell is aligned with the perfect one on the levels of the half of the atoms that lie furthest from the defect. The atoms described are any hydroxyl's O, the nearest metal to any H on metal and, where electrons are trapped, the nearby metal or pair of metals whose spheres gain most s electrons in r²SCAN. Beside an H, those must also match the metals that hold the electrons in our DFT code. If that leaves no O or no metal, the most changed one is added, which is that within 4 Å whose 1s level the defect moves most, up or down. In, Ga and Zn count as bonded to O within 2.65, 2.35 and 2.5 Å, and to H within 2.45, 2.2 and 2.25, and H to O within 1.3.", "film's_making": "The film is modelled by 8 cubic, periodic and stoichiometric cells of 168 atoms, with no surface and no hydrogen of their own. A learned potential cooled each from a melt, at 10 K/ps from 1,900 to 700 K, in a swollen box that it then released, which left it less dense, with wider voids. r²SCAN relaxed the cells to zero pressure, though a cube keeps a shear stress of about 1 GPa, and aged them: it put a vacancy (neutral, and +2) or a proton at each O, or a hydride beside each metal atom, relaxed, undid that and relaxed again, and kept any form that was over 0.04 eV lower with no O–O or metal–metal bond. A wider search can still find lower ones. A sputtered or ALD film isn't made so, and its structure may differ.", "known_errors": "An initial-state shift can have the wrong sign beside a defect: in our first 450 or so defects, r²SCAN's hole added 0.4 to 1.0 eV at a hydroxyl, and took 0.3 to 1.0 eV from a metal with trapped electrons, 0.2 ± 0.1 from a hydride's metal and 0.1 ± 0.2 from an O beside a vacancy. Beside a charged defect that was alone, with no free carriers, the shifts would be roughly 0.2 eV higher for each positive charge and lower for each negative one, which can be 100% of them, and that isn't added. The few drawn atoms leave the zero of the shifts with a hole unsure by about 0.04 eV, or 8% of a shift of 0.5 eV. In five defects' cells, a cutoff of 600 eV or four k-points moved r²SCAN's shifts by at most 0.01 eV, or 2% of their mean size. Between gases, such shifts were within about 5% of those of PySCF with all electrons, though each metal had only two or three gases. No larger cell was tried, and no second code has repeated a film.", "lab_check": "Against hydroxyls' measured O 1s shifts in eight crystalline hydroxides and oxyhydroxides, r²SCAN's were 14% (0.16 eV) off on average, mostly too small, which passes our bar of 25%. LAK's and HSE06's were 12% off. In amorphous InGaZnO₄, ZnGa₂O₄ and ZnAl₂O₄, seven separations of O 1s from a metal's line, less the same in that metal's own oxide, were 92% (0.23 eV) off in r²SCAN, which misses that bar, though the sources themselves scatter by 0.1 to 0.3 eV. The shifts of metal–metal bonds in GaSe and InSe had the right sign and were 33% too small, but are too few for a test. No shift at a vacancy or a hydride was checked.", "series": "XPS shifts: single H atoms in oxygen vacancies in amorphous InGaZnO₄ of low density (5.24 g/cm³)", "cell": {"name": "cell 4, site 95", "atoms_with_no_defect": "In24 Ga24 Zn24 O96", "side_Å": 13.5, "film's_density_g/cm³": 5.24}, "charge": "−1", "hydrogen_is": "H on metal", "metals_about_the_vacant_site_in_the_perfect_film": "InGaZn", "atoms_within_4_Å_of_the_defect_or_described_below,_by_their_numbers_in_this_cell,_xyz_in_Å": "the vacant site: 0.05 -0.62 -0.06; H 167: 0.00 0.00 0.00; Ga 29: -1.33 0.77 0.55; Zn 66: 1.64 -0.50 -0.41; O 161: 1.01 -2.18 -1.11; In 8: -1.17 -2.94 -0.58; O 109: -0.57 2.31 1.27; O 108: -2.31 1.30 -0.91; O 91: -2.42 -0.14 1.70; O 101: 2.95 -0.45 1.10; O 112: -1.38 -2.95 1.53; O 163: 0.57 -0.21 3.16; O 106: 2.99 0.78 -1.39; O 117: -0.53 -0.66 -3.54; In 23: -2.18 0.39 -2.80; In 10: 0.82 -2.21 -3.25; Ga 40: 0.06 3.68 0.21; In 14: 0.40 2.05 3.11; Ga 45: -2.41 -1.84 2.53; O 166: 1.66 3.41 -0.60; Ga 46: 2.44 -0.22 3.01", "about_this_form": ["The perfect film here is a lower form of the cell, to which the search for this defect led, though the drawn atoms are the first form's.", "Its H is bonded as at charge +1, and metals nearby trap the two further electrons. Except in Ga-rich films with no In, such forms nearly always lie over their site's form at +1 in HSE06, even with the Fermi level at the conduction edge.", "The film doesn't go back once this defect is undone, so its changes include a lasting rearrangement."], "atoms": [{"line": "O 1s of atom 161", "is": "the most changed O within 4 Å", "neighbours_(and_how_many_O_each_metal_has)": "Zn at 1.92 Å (3 O), In at 2.14 Å (5 O), Zn at 2.25 Å (4 O), In at 2.37 Å (3 O)", "from_the_defect_Å": 2.11, "in_the_perfect_film": "Zn at 1.99 Å (4 O), In at 2.07 Å (5 O), Zn at 2.21 Å (5 O), In at 2.24 Å (6 O)", "moved_from_there_Å": 1.75, "initial-state_shift_in_r²SCAN_eV": 0.4, "of_which_the_change_from_the_perfect_film_eV": 0.68, "shift_with_the_hole_eV": {"r²SCAN": -0.18, "LAK": -0.2, "HSE06": -0.17}}, {"line": "Ga 2p of atom 29", "is": "the nearest metal to an H on metal", "neighbours": "O at 1.83, 1.84 and 1.86 Å; H at 1.63 Å; nearest metal Zn at 3.10 Å", "from_the_defect_Å": 1.63, "in_the_perfect_film": "O at 1.83, 1.85, 1.86 and 1.90 Å; nearest metal Zn at 3.18 Å", "moved_from_there_Å": 0.24, "initial-state_shift_in_r²SCAN_eV": 0.76, "of_which_the_change_from_the_perfect_film_eV": 0.47, "shift_with_the_hole_eV": {"r²SCAN": 0.53, "LAK": 0.52, "HSE06": 0.58}}, {"line": "In 3d of atom 8", "is": "a metal with a share of the trapped electrons", "neighbours": "O at 2.11, 2.20 and 2.37 Å; nearest metal Zn at 2.81 Å", "from_the_defect_Å": 2.67, "in_the_perfect_film": "O at 2.05, 2.07, 2.20, 2.21 and 2.24 Å; nearest metal Zn at 3.01 Å", "moved_from_there_Å": 2.64, "s_electrons_gained_in_r²SCAN": 0.24, "initial-state_shift_in_r²SCAN_eV": 0.33, "of_which_the_change_from_the_perfect_film_eV": 0.28, "shift_with_the_hole_eV": {"r²SCAN": -0.18, "LAK": -0.14, "HSE06": -0.18}}], "other_atoms_within_4_Å": {"columns": "the atom (and its neighbours), its distance from the defect in Å, its initial-state shift in r²SCAN, and the change in that from the perfect film, in eV", "rows": ["Zn 66 (3 O and 1 H, was 5 O) 1.63 1.21 0.95", "O 109 (InGa2) 2.70 0.73 -0.12", "O 108 (In2Ga) 2.80 0.39 0.04", "O 91 (Ga2Zn) 2.96 0.50 0.09", "O 101 (InGa2Zn) 3.12 0.59 0.57", "O 112 (In2Ga) 3.17 -0.35 -0.24", "O 163 (InGa2) 3.22 -0.41 -0.58", "O 106 (In2GaZn) 3.39 0.68 0.33", "O 117 (In2Zn) 3.53 -0.02 -0.30", "In 23 (5 O) 3.57 0.06 -0.14", "In 10 (5 O, was 4 O) 3.65 0.36 -0.43", "Ga 40 (4 O) 3.68 0.15 0.03", "In 14 (5 O, was 4 O) 3.75 -0.32 -0.47", "Ga 45 (4 O) 3.77 0.04 -0.05", "O 166 (In2Ga) 3.84 -0.30 0.14", "Ga 46 (5 O) 3.88 0.03 0.06"]}, "initial-state_shifts_in_r²SCAN_of_the_cell's_95_O": {"mean_change_from_the_perfect_film_of_the_10_within_4_Å_eV": 0.06, "greatest_eV": {"here": 0.77, "at_the_same_sites_in_the_perfect_film": 1.06}, "number_over_+0.8_eV": {"here": 0, "at_the_same_sites_in_the_perfect_film": 3}}, "rough_addition_to_the_shifts_beside_the_defect_if_it_were_alone,_with_no_background_or_free_carriers,_as_a_point_charge_in_the_film's_calculated_static_permittivity_eV": -0.25, "mean_seconds_for_one_hole_on_16_vCPUs,_with_the_last_two_starting_from_r²SCAN's_orbitals": {"the start in PBEsol": 266, "r²SCAN": 455, "LAK": 588, "HSE06": 2860}, "run_times": ["r²SCAN ground state, with core levels and field gradients, in VASP, 2 runs (168 atoms): 726 to 941 s each on 16 vCPUs (AMD EPYC, Intel Xeon).", "single points with a core hole in r²SCAN, then LAK, then HSE06, in VASP, 3 runs (168 atoms): 2,828 to 5,398 s each on 16 vCPUs (AMD EPYC, Intel Xeon).", "LAK ground state, with core levels and field gradients, in VASP (168 atoms): 785 s on 16 vCPUs (Intel Xeon).", "HSE06 ground state, with core levels and field gradients, in VASP (168 atoms): 3,876 s on 16 vCPUs (AMD EPYC)."]}